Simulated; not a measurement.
{"series": "Core levels after adsorption of the methylchlorosilanes on Ir(111), with a quarter layer of O in fcc hollows (2×2)", "what_changes": "the number of Cl", "about": "These values are gathered from the members' own records, and the series may have further members that aren't given here. A pair of members is compared in the methods that have both. The methods disagree on it if two put it in opposite orders, each by more than any stated margin, and it's otherwise too close to tell if one is within that margin. Signs are counted likewise. A percentage is null where the mean size is within the margin. Agreement between methods doesn't show that they're right.", "quantities": [{"quantity": "Si 2p3/2 binding energy from the Fermi level, in eV", "methods_and_checks": ["Plane-wave PAW DFT in VASP 6.6.1, as the difference of total energies with and without a core hole, corrected on a surface for the hole's periodic images. Each functional takes the same structure, which r²SCAN+rVV10 in our DFT code relaxed, mostly from a learned potential's proposal. Each element's binding energies are tied to one measured line, so the functionals' agreement on their size shows little, and it's their changes between members that test them. The runs have a frozen core, and on our test molecules r²SCAN's 2p shifts of Al, Si, P and S were on average 6 to 7% larger than all-electron PySCF's, by up to 0.6 eV, and some metals' were off by as large a share or more. A small shift whose initial- and final-state parts nearly cancel can be off by a larger one. A member with unlike atoms of an element gives the sort that its note names. Unless the quantity names an element, that atom can be of another element from one member to the next, as the one that binds comes first. Outside metals each face has its own zero, its vacuum level, so a change of binding energy between faces includes that of their potentials, and spectra wouldn't show it as it stands. Members can differ in their site and coverage, and their own records have the known errors."], "members": [{"member": "SiMe4", "note": "2p3/2 of Si in SiMe4, bonded to 4 C; its sort is unchecked against measurements", "r²SCAN": 99.61, "RPBE": 99.72, "PBEsol": 99.63}, {"member": "SiMe3Cl", "note": "2p3/2 of Si in SiMe3Cl, bonded to 3 C and Cl; its sort is unchecked against measurements", "r²SCAN": 100.91, "RPBE": 100.9, "PBEsol": 100.83}, {"member": "SiMe2Cl2", "note": "2p3/2 of Si in SiMe2Cl2, bonded to 2 C and 2 Cl; its sort is unchecked against measurements", "r²SCAN": 101.67, "RPBE": 101.62, "PBEsol": 101.54}, {"member": "SiMeCl3", "note": "2p3/2 of Si in SiMeCl3, bonded to C and 3 Cl; its sort is unchecked against measurements", "r²SCAN": 102.53, "RPBE": 102.41, "PBEsol": 102.33}, {"member": "SiCl4", "note": "2p3/2 of Si in SiCl4, bonded to 4 Cl; its sort is unchecked against measurements", "r²SCAN": 103.26, "RPBE": 103.03, "PBEsol": 102.96}], "agreement": {"margin": 0.1, "all methods": {"on_each_member's_sign": {"agree": 5, "disagree": 0}, "on_each_pair's_order": {"agree": 10, "disagree": 0}}, "RPBE against r²SCAN": {"on_each_member's_sign": {"agree": 5, "disagree": 0}, "on_each_pair's_order": {"agree": 10, "disagree": 0}, "mean_difference": -0.06, "mean_absolute_difference_as_percent_of_the_mean_size": 0.1, "mean_absolute_difference_in_changes_between_members_as_percent_of_their_mean_size": 8.9}, "PBEsol against r²SCAN": {"on_each_member's_sign": {"agree": 5, "disagree": 0}, "on_each_pair's_order": {"agree": 10, "disagree": 0}, "mean_difference": -0.138, "mean_absolute_difference_as_percent_of_the_mean_size": 0.1, "mean_absolute_difference_in_changes_between_members_as_percent_of_their_mean_size": 8.5}}}, {"quantity": "shift of the named atom's line from the free molecule's, in eV", "methods_and_checks": ["Plane-wave PAW DFT in VASP 6.6.1, as the difference of total energies with and without a core hole, corrected on a surface for the hole's periodic images. Each functional takes the same structure, which r²SCAN+rVV10 in our DFT code relaxed, mostly from a learned potential's proposal. Each element's binding energies are tied to one measured line, so the functionals' agreement on their size shows little, and it's their changes between members that test them. The runs have a frozen core, and on our test molecules r²SCAN's 2p shifts of Al, Si, P and S were on average 6 to 7% larger than all-electron PySCF's, by up to 0.6 eV, and some metals' were off by as large a share or more. A small shift whose initial- and final-state parts nearly cancel can be off by a larger one. A member with unlike atoms of an element gives the sort that its note names. Unless the quantity names an element, that atom can be of another element from one member to the next, as the one that binds comes first. Outside metals each face has its own zero, its vacuum level, so a change of binding energy between faces includes that of their potentials, and spectra wouldn't show it as it stands. Members can differ in their site and coverage, and their own records have the known errors."], "members": [{"member": "SiMe4", "note": "2p3/2 of Si in SiMe4, bonded to 4 C; counted from free SiMe4's Si bonded to 4 C; its sort is unchecked against measurements", "r²SCAN": -0.38, "RPBE": -0.45, "PBEsol": -0.37}, {"member": "SiMe3Cl", "note": "2p3/2 of Si in SiMe3Cl, bonded to 3 C and Cl; counted from free SiMe3Cl's Si bonded to 3 C and Cl; its sort is unchecked against measurements", "r²SCAN": -0.29, "RPBE": -0.44, "PBEsol": -0.33}, {"member": "SiMe2Cl2", "note": "2p3/2 of Si in SiMe2Cl2, bonded to 2 C and 2 Cl; counted from free SiMe2Cl2's Si bonded to 2 C and 2 Cl; its sort is unchecked against measurements", "r²SCAN": -0.68, "RPBE": -0.8, "PBEsol": -0.71}, {"member": "SiMeCl3", "note": "2p3/2 of Si in SiMeCl3, bonded to C and 3 Cl; counted from free SiMeCl3's Si bonded to C and 3 Cl; its sort is unchecked against measurements", "r²SCAN": -0.91, "RPBE": -1.05, "PBEsol": -0.95}, {"member": "SiCl4", "note": "2p3/2 of Si in SiCl4, bonded to 4 Cl; counted from free SiCl4's Si bonded to 4 Cl; its sort is unchecked against measurements", "r²SCAN": -1.23, "RPBE": -1.41, "PBEsol": -1.29}], "agreement": {"margin": 0.1, "all methods": {"on_each_member's_sign": {"agree": 5, "disagree": 0}, "on_each_pair's_order": {"agree": 9, "disagree": 0, "too_close_to_tell": 1}}, "RPBE against r²SCAN": {"on_each_member's_sign": {"agree": 5, "disagree": 0}, "on_each_pair's_order": {"agree": 9, "disagree": 0, "too_close_to_tell": 1}, "mean_difference": -0.132, "mean_absolute_difference_as_percent_of_the_mean_size": 18.9, "mean_absolute_difference_in_changes_between_members_as_percent_of_their_mean_size": 10.4}, "PBEsol against r²SCAN": {"on_each_member's_sign": {"agree": 5, "disagree": 0}, "on_each_pair's_order": {"agree": 9, "disagree": 0, "too_close_to_tell": 1}, "mean_difference": -0.032, "mean_absolute_difference_as_percent_of_the_mean_size": 5.2, "mean_absolute_difference_in_changes_between_members_as_percent_of_their_mean_size": 6.2}}}, {"quantity": "C 1s binding energy from the Fermi level, in eV", "methods_and_checks": ["Plane-wave PAW DFT in VASP 6.6.1, as the difference of total energies with and without a core hole, corrected on a surface for the hole's periodic images. Each functional takes the same structure, which r²SCAN+rVV10 in our DFT code relaxed, mostly from a learned potential's proposal. Each element's binding energies are tied to one measured line, so the functionals' agreement on their size shows little, and it's their changes between members that test them. The runs have a frozen core, and on our test molecules r²SCAN's 2p shifts of Al, Si, P and S were on average 6 to 7% larger than all-electron PySCF's, by up to 0.6 eV, and some metals' were off by as large a share or more. A small shift whose initial- and final-state parts nearly cancel can be off by a larger one. A member with unlike atoms of an element gives the sort that its note names. Unless the quantity names an element, that atom can be of another element from one member to the next, as the one that binds comes first. Outside metals each face has its own zero, its vacuum level, so a change of binding energy between faces includes that of their potentials, and spectra wouldn't show it as it stands. Members can differ in their site and coverage, and their own records have the known errors."], "members": [{"member": "SiMe4", "note": "1s of C in SiMe4, bonded to 3 H and Si; the mean of 3 at 283.50 and 1 at 283.08 in r²SCAN; its own record has a doubt; its sort is unchecked against measurements. With a hole in every cell the work function is under 2 eV, so the species probably draws too many electrons.", "r²SCAN": 283.4, "RPBE": 283.56, "PBEsol": 283.45}, {"member": "SiMe3Cl", "note": "1s of C in SiMe3Cl, bonded to 3 H and Si; its own record has a doubt; its sort is unchecked against measurements. With a hole in every cell the work function is under 2 eV, so the species probably draws too many electrons.", "r²SCAN": 284.07, "RPBE": 284.21, "PBEsol": 284.09}, {"member": "SiMe2Cl2", "note": "1s of C in SiMe2Cl2, bonded to 3 H and Si; its sort is unchecked against measurements", "r²SCAN": 284.05, "RPBE": 284.18, "PBEsol": 284.07}, {"member": "SiMeCl3", "note": "1s of C in SiMeCl3, bonded to 3 H and Si; its sort is unchecked against measurements", "r²SCAN": 284.34, "RPBE": 284.46, "PBEsol": 284.35}], "agreement": {"margin": 0.1, "all methods": {"on_each_member's_sign": {"agree": 4, "disagree": 0}, "on_each_pair's_order": {"agree": 5, "disagree": 0, "too_close_to_tell": 1}}, "RPBE against r²SCAN": {"on_each_member's_sign": {"agree": 4, "disagree": 0}, "on_each_pair's_order": {"agree": 5, "disagree": 0, "too_close_to_tell": 1}, "mean_difference": 0.138, "mean_absolute_difference_as_percent_of_the_mean_size": 0.0, "mean_absolute_difference_in_changes_between_members_as_percent_of_their_mean_size": 4.6}, "PBEsol against r²SCAN": {"on_each_member's_sign": {"agree": 4, "disagree": 0}, "on_each_pair's_order": {"agree": 5, "disagree": 0, "too_close_to_tell": 1}, "mean_difference": 0.025, "mean_absolute_difference_as_percent_of_the_mean_size": 0.0, "mean_absolute_difference_in_changes_between_members_as_percent_of_their_mean_size": 4.2}}}, {"quantity": "shift from the substrate's own line, of a surface atom that the species has changed, in eV", "methods_and_checks": ["Plane-wave PAW DFT in VASP 6.6.1, as the difference of total energies with and without a core hole, corrected on a surface for the hole's periodic images. Each functional takes the same structure, which r²SCAN+rVV10 in our DFT code relaxed, mostly from a learned potential's proposal. Each element's binding energies are tied to one measured line, so the functionals' agreement on their size shows little, and it's their changes between members that test them. The runs have a frozen core, and on our test molecules r²SCAN's 2p shifts of Al, Si, P and S were on average 6 to 7% larger than all-electron PySCF's, by up to 0.6 eV, and some metals' were off by as large a share or more. A small shift whose initial- and final-state parts nearly cancel can be off by a larger one. A member with unlike atoms of an element gives the sort that its note names. Unless the quantity names an element, that atom can be of another element from one member to the next, as the one that binds comes first. Outside metals each face has its own zero, its vacuum level, so a change of binding energy between faces includes that of their potentials, and spectra wouldn't show it as it stands. Members can differ in their site and coverage, and their own records have the known errors."], "members": [{"member": "SiMe4", "note": "4f7/2 of surface Ir bonded to H and 9 Ir; its sort is unchecked against measurements", "r²SCAN": -0.49, "RPBE": -0.49, "PBEsol": -0.47}, {"member": "SiMe3Cl", "note": "4f7/2 of surface Ir bonded to 9 Ir, and to Cl of the species; its sort is unchecked against measurements", "r²SCAN": -0.48, "RPBE": -0.47, "PBEsol": -0.44}, {"member": "SiMe2Cl2", "note": "4f7/2 of surface Ir bonded to 9 Ir, and to Cl of the species; its sort is unchecked against measurements", "r²SCAN": -0.49, "RPBE": -0.49, "PBEsol": -0.46}, {"member": "SiMeCl3", "note": "4f7/2 of surface Ir bonded to 9 Ir, and to Cl of the species; its sort is unchecked against measurements", "r²SCAN": -0.55, "RPBE": -0.54, "PBEsol": -0.51}, {"member": "SiCl4", "note": "4f7/2 of surface Ir bonded to 9 Ir, and to Cl of the species; its sort is unchecked against measurements", "r²SCAN": -0.6, "RPBE": -0.59, "PBEsol": -0.56}], "agreement": {"margin": 0.1, "all methods": {"on_each_member's_sign": {"agree": 5, "disagree": 0}, "on_each_pair's_order": {"agree": 1, "disagree": 0, "too_close_to_tell": 9}}, "RPBE against r²SCAN": {"on_each_member's_sign": {"agree": 5, "disagree": 0}, "on_each_pair's_order": {"agree": 1, "disagree": 0, "too_close_to_tell": 9}, "mean_difference": 0.006, "mean_absolute_difference_as_percent_of_the_mean_size": 1.1, "mean_absolute_difference_in_changes_between_members_as_percent_of_their_mean_size": null}, "PBEsol against r²SCAN": {"on_each_member's_sign": {"agree": 5, "disagree": 0}, "on_each_pair's_order": {"agree": 1, "disagree": 0, "too_close_to_tell": 9}, "mean_difference": 0.034, "mean_absolute_difference_as_percent_of_the_mean_size": 6.5, "mean_absolute_difference_in_changes_between_members_as_percent_of_their_mean_size": null}}}, {"quantity": "Cl 2p3/2 binding energy from the Fermi level, in eV", "methods_and_checks": ["Plane-wave PAW DFT in VASP 6.6.1, as the difference of total energies with and without a core hole, corrected on a surface for the hole's periodic images. Each functional takes the same structure, which r²SCAN+rVV10 in our DFT code relaxed, mostly from a learned potential's proposal. Each element's binding energies are tied to one measured line, so the functionals' agreement on their size shows little, and it's their changes between members that test them. The runs have a frozen core, and on our test molecules r²SCAN's 2p shifts of Al, Si, P and S were on average 6 to 7% larger than all-electron PySCF's, by up to 0.6 eV, and some metals' were off by as large a share or more. A small shift whose initial- and final-state parts nearly cancel can be off by a larger one. A member with unlike atoms of an element gives the sort that its note names. Unless the quantity names an element, that atom can be of another element from one member to the next, as the one that binds comes first. Outside metals each face has its own zero, its vacuum level, so a change of binding energy between faces includes that of their potentials, and spectra wouldn't show it as it stands. Members can differ in their site and coverage, and their own records have the known errors."], "members": [{"member": "SiMe3Cl", "note": "2p3/2 of Cl in SiMe3Cl, bonded to Si, and to Ir of the surface; its sort is unchecked against measurements", "r²SCAN": 199.2, "RPBE": 199.24, "PBEsol": 199.2}, {"member": "SiMe2Cl2", "note": "2p3/2 of Cl in SiMe2Cl2, bonded to Si, and to Ir of the surface; its sort is unchecked against measurements", "r²SCAN": 199.28, "RPBE": 199.32, "PBEsol": 199.27}, {"member": "SiMeCl3", "note": "2p3/2 of Cl in SiMeCl3, bonded to Si, and to Ir of the surface; its sort is unchecked against measurements", "r²SCAN": 199.55, "RPBE": 199.57, "PBEsol": 199.51}, {"member": "SiCl4", "note": "2p3/2 of Cl in SiCl4, bonded to Si, and to Ir of the surface; its sort is unchecked against measurements", "r²SCAN": 199.8, "RPBE": 199.79, "PBEsol": 199.73}], "agreement": {"margin": 0.1, "all methods": {"on_each_member's_sign": {"agree": 4, "disagree": 0}, "on_each_pair's_order": {"agree": 5, "disagree": 0, "too_close_to_tell": 1}}, "RPBE against r²SCAN": {"on_each_member's_sign": {"agree": 4, "disagree": 0}, "on_each_pair's_order": {"agree": 5, "disagree": 0, "too_close_to_tell": 1}, "mean_difference": 0.0225, "mean_absolute_difference_as_percent_of_the_mean_size": 0.0, "mean_absolute_difference_in_changes_between_members_as_percent_of_their_mean_size": 8.2}, "PBEsol against r²SCAN": {"on_each_member's_sign": {"agree": 4, "disagree": 0}, "on_each_pair's_order": {"agree": 5, "disagree": 0, "too_close_to_tell": 1}, "mean_difference": -0.03, "mean_absolute_difference_as_percent_of_the_mean_size": 0.0, "mean_absolute_difference_in_changes_between_members_as_percent_of_their_mean_size": 11.6}}}]}